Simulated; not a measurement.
{"formula": "ScZr7", "space_group": "Fm-3m", "property": "plasma frequency and Fermi velocity", "method": {"name": "r²SCAN", "program": "The DFT code and BoltzTraP2 26.3.1", "known_error": "In our tests on 28 metals, its plasma frequencies missed the measured ones by 13% in the median and were mostly too high, most of all in the magnets Fe and FeSn, at 1.7 and 2.6 times the measured."}, "notes": ["BoltzTraP2 interpolated the bands from 47 irreducible k-points. The sums over the Fermi surface are at 300 K, without spin–orbit coupling. The plasma frequency is Drude's, unscreened. All electrons are taken to have one mean free path λ, which isn't calculated. Correlations that make electrons heavier are left out."], "values": {"plasma_frequency_eV": 5.24, "rms_fermi_velocity_1e5_m_per_s": 4.17, "resistivity_times_mean_free_path_1e-16_ohm_m2": 7.88}, "structure": {"cell": {"a": 9.078}, "sites": [["Sc", "4a", 0, 0, 0], ["Zr", "4b", 0.5, 0.5, 0.5], ["Zr", "24d", 0, 0.25, 0.25]], "relaxed_in": "r²SCAN", "starting_structure": "a calculated one from the Alexandria database"}, "ground_state": {"method": "r²SCAN", "program": "dft", "energy_above_hull_meV_per_atom": 88, "magnetic_order": "none"}, "notes_on_the_results": {"notes": ["On their own k-mesh, these sums have 1.41 states per eV and atom at the Fermi level.", "The remaining notes are on the crystal's structure and ground state.", "Another structure of this formula, one from Alexandria in space group Immm, lies 62 meV per atom below the crystal."]}, "run_times": {"this_property": ["r²SCAN single point with band energies, 2 runs (8 atoms, 6×6×6 k-mesh): 17 s (bands at 22 k-points) and 23 s (bands at 47 k-points) on 4 vCPUs (Intel Xeon).", "r²SCAN single point with band energies (8 atoms, 6×6×6 k-mesh, bands at 320 k-points): 15 s on 16 vCPUs (Intel Xeon).", "BoltzTraP2, band interpolation and Boltzmann transport, 2 runs (8 atoms, 11 bands): 5 s (22 irreducible k-points) and 5 s (47 irreducible k-points) on 4 vCPUs (AMD EPYC).", "Together these used 7.3 vCPU-minutes."]}}